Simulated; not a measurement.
{"material": "amorphous SiO₂/largely crystalline HfO₂ with an oxide layer of Tm", "family": "dipole layers between amorphous silica and largely crystalline hafnia", "design": {"dopant": "Tm", "codopant": null, "share": 50}, "added_cations_1e14_per_cm2": {"Tm": 7.26}, "method": "Learned potentials made this structure. NEP89 quenched the two films, and PET-MAD relaxed them, and then, with every mass set to 25 u, melted the middle of the stack at 5000 K, held it at 3200 K for 4.5 ps, cooled it to 1400 K in 9 ps and then to 100 K, and relaxed it. r²SCAN in our DFT code at 500 eV (PAW, Γ point, dipole correction) then relaxed it for up to 12 steps, towards 0.12 eV/Å. Atoms tagged 0 stayed where the potentials put them, and those tagged 2 moved as one body. The undoped stacks' and crystalline oxides' values were calculated beforehand in our DFT code, with the same PAW files. A threshold shift is the vacuum step of a blank, which is the same stack with a layer of HfO₂, less this stack's. The learned potential is poor for open 4f shells, so it melted Lu in place of Tm, and only the DFT relaxation tells the two apart. There Tm is trivalent, with its 4f electrons held in the core, so their levels are left out of the gap.", "check_against_measurements": "This method missed its check: for six elements, differences between mean shifts were 0.32 V off, where 0.25 was allowed and predicting no change gives 0.44. That supports a large change's direction, and not its size. The other quantities are unchecked. No measured shift was compared for Tm.", "limits": "There is no silicon channel, gate metal or fixed charge, and the layer was put at the interface by hand. The potentials have no explicit long-range electrostatics. PET-MAD's energies favour large dipoles more than r²SCAN's do, so it probably exaggerates differences between layers. The slab's free faces can set its gap. The melt's height is fixed by an assumed volume for each oxide, which the added thickness mostly repeats.", "note": "This is one small glass. Its step scatters from glass to glass by 0.6 to 1.2 V, depending on the layer, so only the mean of many is a prediction. A state's shares are as our DFT code divides it among the atoms, and another division would give other shares.", "caution": "Some of these results are doubtful; see the notes after them.", "zero_of_the_shifts": "The blank only adds HfO₂ to HfO₂, which should shift nothing, yet its vacuum step lies 0.26 ± 0.05 V from that of the stack with no layer, for an unknown cause. So the zero of these shifts is unsure by about that much, and those from the blank were mostly more negative than the measured ones.", "threshold_shift_of_all_cells_V": {"mean": -0.266, "standard_error": 0.083, "cells": 126, "mean_from_the_stack_with_no_layer": -0.01}, "r2SCAN": {"vacuum_step_hafnia_less_silica_eV": -1.558, "slab_gap_eV": 4.066, "highest_filled_state_shares": {"O": 0.95, "Si": 0.02, "Hf": 0.01, "Tm": 0.02}, "lowest_empty_state_shares": {"O": 0.5, "Si": 0.0, "Hf": 0.33, "Tm": 0.16}, "threshold_shift_V": 0.607, "largest_force_left_eV_per_angstrom": 0.094, "dopants": {"Tm": {"effective_coordination_number": 5.46, "oxygen_bond_angstrom": 2.227, "share_of_its_oxygens_on_Si": 0.42, "share_of_its_oxygens_on_Hf": 0.67}}, "Si_O_Si_bridges": 40, "oxygens_on_one_Si": 16, "O_O_bonds": 0}, "structure_from_the_learned_potentials": {"cell_angstrom": [10.5, 10.5, 29.0], "elements": "O O O O Si O O Si O O O Si O O Si O O Si O O O O O O O O O O Si O Si O Si O O Si O Si O O O O Si O Si O O Si O O Si Si Si O O Si O O O O O Si Si O Si Si O Si Si Si O O O O O O O O O O Hf Hf Hf Hf Hf O Hf O O Hf Hf O O O O O O O O Hf O O O Hf Hf O Hf O O Hf Hf O Hf O O Hf O O O O O O Hf O O Hf Hf Hf O O Hf Hf Hf O Hf O O O O O O O O O O O Tm O Tm Tm O Tm O O Tm Tm O O O Tm O O Tm O", "tags": "01000010101100001000110010110110011101110110101010101000111111100011011021212121222121112212122222112212122111122221211112211211211122221111122111111111111111111111", "positions_angstrom": [[1.927, 1.31, 7.591], [5.088, 6.776, 14.071], [3.949, 4.829, 5.82], [0.362, 1.265, 5.47], [1.901, 1.433, 5.958], [4.692, 8.739, 5.336], [3.665, 6.766, 11.84], [2.369, 4.428, 5.95], [8.805, 2.543, 13.837], [0.579, 6.617, 7.394], [0.779, 9.248, 12.179], [3.61, 6.575, 13.498], [9.398, 4.539, 7.171], [5.057, 4.369, 8.02], [8.849, 8.543, 6.016], [2.846, 0.21, 5.444], [9.219, 0.968, 11.61], [0.757, 1.27, 8.707], [10.086, 7.746, 5.294], [2.122, 8.178, 5.815], [0.284, 0.852, 13.653], [8.797, 4.129, 10.609], [7.41, 8.107, 5.383], [7.438, 3.297, 8.396], [6.498, 5.093, 10.146], [5.612, 6.641, 6.629], [4.918, 8.006, 9.608], [2.741, 8.862, 10.572], [5.364, 5.053, 6.59], [0.161, 3.164, 11.987], [5.311, 1.172, 10.519], [6.166, 9.104, 7.454], [8.04, 3.655, 6.919], [5.422, 2.671, 9.964], [0.312, 5.059, 9.549], [9.115, 8.172, 9.223], [9.86, 1.13, 7.903], [9.923, 1.898, 12.787], [1.494, 7.764, 17.778], [0.504, 2.623, 9.519], [2.357, 2.89, 5.396], [8.376, 9.522, 9.82], [7.956, 5.512, 10.758], [6.804, 4.389, 6.108], [2.2, 4.313, 14.828], [1.598, 4.3, 7.405], [4.37, 1.096, 11.796], [5.981, 8.136, 6.146], [7.974, 9.243, 12.407], [1.528, 5.65, 5.195], [0.575, 0.923, 16.84], [9.491, 1.085, 6.316], [6.106, 3.863, 9.156], [8.904, 10.156, 5.864], [3.611, 9.394, 7.642], [0.962, 7.053, 5.876], [2.563, 7.587, 14.257], [0.155, 8.261, 9.737], [8.453, 6.818, 9.886], [1.062, 0.146, 9.804], [3.05, 5.059, 13.677], [8.141, 10.327, 11.203], [4.09, 8.105, 11.032], [8.875, 8.168, 7.59], [4.966, 9.235, 8.533], [0.256, 5.11, 7.909], [5.156, 8.799, 12.085], [10.36, 3.738, 10.46], [3.306, 9.262, 6.042], [1.15, 9.237, 10.624], [5.085, 0.147, 9.304], [8.444, 2.309, 6.096], [2.502, 6.637, 23.743], [0.656, 2.422, 17.594], [2.498, 1.388, 23.746], [4.374, 8.3, 18.486], [6.0, 9.077, 23.802], [2.393, 8.049, 20.112], [4.247, 1.427, 21.792], [7.832, 7.957, 14.854], [9.5, 5.266, 22.271], [4.25, 2.68, 23.376], [0.751, 7.929, 23.373], [9.509, 4.236, 18.086], [7.749, 7.93, 23.373], [2.386, 2.774, 19.682], [0.721, 6.863, 19.612], [3.901, 2.844, 17.674], [7.749, 1.43, 21.791], [0.75, 2.679, 23.374], [7.937, 6.69, 19.695], [2.5, 9.078, 23.805], [6.024, 0.15, 20.076], [0.752, 4.151, 21.985], [0.746, 1.428, 21.79], [2.5, 3.828, 23.803], [9.499, 6.634, 23.744], [7.747, 6.679, 21.789], [9.448, 0.381, 20.198], [7.796, 1.556, 15.924], [5.998, 6.636, 23.743], [9.5, 3.825, 23.797], [0.797, 0.025, 18.233], [2.502, 0.016, 22.276], [7.693, 6.762, 16.423], [6.0, 1.387, 23.746], [6.0, 5.266, 22.272], [7.906, 5.84, 12.352], [8.643, 3.345, 16.475], [7.714, 1.487, 19.684], [4.159, 1.708, 19.514], [7.75, 9.402, 21.986], [6.0, 0.016, 22.276], [9.5, 9.074, 23.797], [6.0, 3.828, 23.8], [2.558, 9.3, 18.589], [4.248, 6.677, 21.786], [7.735, 5.242, 18.215], [9.326, 2.757, 19.415], [5.829, 2.226, 16.007], [7.145, 7.842, 18.094], [4.25, 4.15, 21.986], [4.25, 7.928, 23.373], [4.105, 0.328, 17.924], [4.342, 5.344, 18.206], [7.75, 2.68, 23.374], [0.632, 1.492, 19.663], [3.805, 1.496, 15.975], [4.25, 9.4, 21.987], [2.533, 5.475, 20.05], [2.584, 4.322, 18.242], [4.182, 6.707, 19.697], [9.502, 0.016, 22.274], [0.754, 9.402, 21.987], [2.5, 5.265, 22.273], [7.749, 4.152, 21.984], [6.03, 2.7, 19.304], [6.885, 5.185, 15.666], [4.044, 0.064, 14.608], [9.516, 5.398, 20.112], [2.768, 2.814, 14.963], [9.5, 1.384, 23.746], [0.749, 6.677, 21.789], [0.724, 5.239, 18.227], [7.285, 0.237, 14.577], [9.51, 6.035, 16.278], [9.213, 9.67, 14.213], [0.329, 8.685, 15.069], [8.973, 4.512, 14.591], [1.046, 6.864, 15.872], [9.666, 0.622, 16.112], [6.744, 7.455, 13.08], [7.471, 0.725, 17.791], [2.529, 0.275, 20.108], [6.01, 9.647, 18.211], [1.868, 9.724, 14.01], [6.755, 0.691, 11.199], [6.009, 6.011, 20.205], [1.916, 0.49, 16.038], [5.573, 0.074, 13.169], [0.609, 4.661, 14.618], [9.552, 7.879, 19.528], [5.885, 4.012, 17.398], [2.478, 5.051, 16.277]]}, "structure_after_r2SCAN": {"cell_angstrom": [10.5, 10.5, 29.0], "elements": "O O O O Si O O Si O O O Si O O Si O O Si O O O O O O O O O O Si O Si O Si O O Si O Si O O O O Si O Si O O Si O O Si Si Si O O Si O O O O O Si Si O Si Si O Si Si Si O O O O O O O O O O Hf Hf Hf Hf Hf O Hf O O Hf Hf O O O O O O O O Hf O O O Hf Hf O Hf O O Hf Hf O Hf O O Hf O O O O O O Hf O O Hf Hf Hf O O Hf Hf Hf O Hf O O O O O O O O O O O Tm O Tm Tm O Tm O O Tm Tm O O O Tm O O Tm O", "tags": "01000010101100001000110010110110011101110110101010101000111111100011011021212121222121112212122222112212122111122221211112211211211122221111122111111111111111111111", "positions_angstrom": [[1.927, 1.31, 7.591], [5.028, 6.88, 13.973], [3.949, 4.829, 5.82], [0.362, 1.265, 5.47], [1.901, 1.433, 5.958], [4.692, 8.739, 5.336], [3.714, 6.742, 11.694], [2.369, 4.428, 5.95], [8.834, 2.639, 13.694], [0.579, 6.617, 7.394], [0.505, 9.277, 12.153], [3.582, 6.614, 13.345], [9.398, 4.539, 7.171], [5.057, 4.369, 8.02], [8.849, 8.543, 6.016], [2.846, 0.21, 5.444], [9.21, 0.971, 11.617], [0.757, 1.27, 8.707], [10.086, 7.746, 5.294], [2.122, 8.178, 5.815], [0.435, 1.0, 13.5], [8.826, 4.137, 10.507], [7.41, 8.107, 5.383], [7.438, 3.297, 8.396], [6.513, 5.101, 10.141], [5.612, 6.641, 6.629], [4.826, 8.005, 9.569], [2.641, 8.923, 10.74], [5.364, 5.053, 6.59], [0.209, 3.244, 11.908], [5.264, 1.225, 10.461], [6.166, 9.104, 7.454], [8.04, 3.655, 6.919], [5.344, 2.724, 9.926], [0.351, 5.12, 9.542], [9.1, 8.21, 9.201], [9.86, 1.13, 7.903], [9.98, 1.986, 12.692], [1.467, 8.028, 17.456], [0.523, 2.66, 9.46], [2.357, 2.89, 5.396], [8.401, 9.611, 9.711], [7.989, 5.507, 10.697], [6.804, 4.389, 6.108], [2.11, 4.407, 14.557], [1.598, 4.3, 7.405], [4.337, 1.127, 11.739], [5.981, 8.136, 6.146], [7.821, 9.284, 12.208], [1.528, 5.65, 5.195], [0.552, 1.092, 16.554], [9.491, 1.085, 6.316], [6.104, 3.876, 9.143], [8.904, 10.156, 5.864], [3.611, 9.394, 7.642], [0.962, 7.053, 5.876], [2.497, 7.637, 14.015], [0.145, 8.262, 9.697], [8.418, 6.874, 9.892], [1.024, 0.171, 9.83], [3.046, 5.087, 13.437], [8.095, 10.412, 11.079], [4.03, 8.148, 10.991], [8.875, 8.168, 7.59], [4.966, 9.235, 8.533], [0.256, 5.11, 7.909], [5.101, 8.852, 12.002], [10.404, 3.784, 10.394], [3.306, 9.262, 6.042], [1.041, 9.259, 10.643], [5.071, 0.153, 9.283], [8.444, 2.309, 6.096], [2.428, 7.01, 23.382], [0.652, 2.614, 17.238], [2.424, 1.761, 23.385], [4.312, 8.603, 18.13], [5.925, 9.451, 23.441], [2.317, 8.394, 19.771], [4.173, 1.801, 21.431], [7.863, 8.07, 14.53], [9.426, 5.639, 21.911], [4.176, 3.054, 23.015], [0.677, 8.303, 23.012], [9.428, 4.579, 17.731], [7.674, 8.304, 23.012], [2.341, 3.092, 19.358], [0.664, 7.191, 19.248], [3.865, 3.118, 17.34], [7.675, 1.803, 21.43], [0.676, 3.053, 23.013], [7.865, 7.017, 19.342], [2.426, 9.451, 23.444], [5.955, 0.484, 19.732], [0.677, 4.525, 21.624], [0.672, 1.802, 21.429], [2.426, 4.202, 23.442], [9.424, 7.008, 23.383], [7.673, 7.053, 21.428], [9.377, 0.718, 19.86], [7.822, 1.742, 15.612], [5.924, 7.01, 23.383], [9.426, 4.199, 23.436], [0.67, 0.25, 17.985], [2.428, 0.389, 21.916], [7.616, 6.962, 16.124], [5.925, 1.761, 23.385], [5.926, 5.64, 21.912], [7.979, 5.801, 12.308], [8.513, 3.576, 16.223], [7.678, 1.821, 19.329], [4.117, 2.015, 19.188], [7.675, 9.776, 21.625], [5.926, 0.39, 21.915], [9.426, 9.448, 23.436], [5.926, 4.201, 23.439], [2.494, 9.614, 18.231], [4.174, 7.051, 21.426], [7.633, 5.54, 17.88], [9.288, 3.077, 19.049], [5.793, 2.394, 15.667], [7.073, 8.128, 17.737], [4.175, 4.524, 21.625], [4.175, 8.302, 23.013], [4.082, 0.625, 17.617], [4.301, 5.622, 17.868], [7.676, 3.054, 23.013], [0.567, 1.807, 19.305], [3.792, 1.682, 15.721], [4.176, 9.774, 21.626], [2.46, 5.811, 19.706], [2.545, 4.602, 17.93], [4.116, 7.019, 19.322], [9.427, 0.389, 21.913], [0.68, 9.776, 21.626], [2.426, 5.639, 21.912], [7.675, 4.526, 21.624], [5.996, 3.014, 18.93], [6.857, 5.403, 15.288], [4.064, 0.132, 14.493], [9.439, 5.725, 19.742], [2.609, 2.888, 14.714], [9.426, 1.757, 23.385], [0.675, 7.05, 21.428], [0.684, 5.534, 17.857], [7.338, 0.32, 14.374], [9.427, 6.187, 15.991], [9.271, 9.753, 13.878], [0.336, 8.846, 14.893], [8.888, 4.709, 14.268], [0.985, 6.985, 15.633], [9.661, 0.804, 15.805], [6.685, 7.452, 12.883], [7.468, 0.984, 17.49], [2.491, 0.606, 19.75], [5.963, 9.951, 17.858], [1.914, 9.825, 13.86], [6.758, 0.833, 11.076], [5.937, 6.35, 19.858], [1.934, 0.54, 15.884], [5.61, 0.118, 13.073], [0.543, 4.817, 14.339], [9.484, 8.189, 19.152], [5.843, 4.231, 17.017], [2.439, 5.2, 15.959]]}, "notes_on_the_results": {"known_limit": "Where our DFT code holds a lanthanide's 4f shell in the core, it uses pslibrary's PAW files with an added f projector. That projector was set by agreement with VASP, so a repeat in VASP isn't wholly independent. "}, "run_times": ["melt and quench of 2 cells with the learned potential PET-MAD, 64 runs (164 atoms): 2,026 to 4,630 s each on 4 vCPUs (AMD EPYC, Intel Xeon).", "r²SCAN relaxation in our DFT code, 127 runs (164 atoms): 117 to 1,345 s each on 16 vCPUs (AMD EPYC, Intel Xeon).", "HSE06 single point in our DFT code, 4 runs (164 atoms): 503 to 930 s each on 16 vCPUs (AMD EPYC, Intel Xeon)."]}